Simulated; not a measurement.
{"series": "Al(CH3CH(CH2)CH3)3I* + Cu* → Al(CH3CH(CH2)CH3)2I* + Cu(CH3CH(CH2)CH3)* (CH3CH(CH2)CH3 is isobutyl, C4H9), on the clean faces of conductors", "what_changes": "the face", "about": "These values are gathered from the members' own records, and the series may have further members that aren't given here. A pair of members is compared in the methods that have both. The methods disagree on it if two put it in opposite orders, each by more than any stated margin, and it's otherwise too close to tell if one is within that margin. Signs are counted likewise. A percentage is null where the mean size is within the margin. Agreement between methods doesn't show that they're right.", "quantities": [{"quantity": "the reaction's energy, in eV", "methods_and_checks": ["Plane-wave PAW DFT. rev-vdW-DF2 made the structures and vibrations, from starts that learned potentials proposed, and r²SCAN+rVV10, optB88-vdW and RPBE are single points on those structures. optB88-vdW is close kin to rev-vdW-DF2, so their agreement shows little, and RPBE has no dispersion, so it binds large fragments too weakly. A star marks what is adsorbed. Each fragment is alone in its cell on a clean face, where a film that grows is crowded and rough. Energies are electronic, with no zero-point energy unless they say so. Against 9 binding energies of H, O and small molecules on Ru, Rh and Ir, derived from measurements, the mean absolute error was 0.33 eV (29% of the mean size) in rev-vdW-DF2, 0.49 (43%) in r²SCAN+rVV10, 0.33 (29%) in optB88-vdW and 0.29 (25%) in RPBE. In rev-vdW-DF2, all of them were too strong. RPBE's error is mostly that of NH₃ and two alkanes, which it binds too weakly or not at all. In rev-vdW-DF2, 7 differences between them of over 0.2 eV (0.61 on average) were 25% off, and 100% had the right sign. So rev-vdW-DF2 missed our pass mark (0.2 eV and 25%, with differences under 50% off and 85% right in sign). Trends between faces are barely tested. No measured case had a halogen, a precursor or a large ligand, or was on Mo or a compound. In all 26 whole reactions that were checked against tabulated enthalpies (of metal halides, carbonyls and RuO₄), all four methods put the way from the gaseous precursor to the film too far uphill, by a mean 1.6 to 1.9 eV a molecule (47% to 57% of the mean size). Their spread doesn't show this error, and how it's shared among the steps is unknown."], "members": [{"member": "η₂-CuAl(001)", "rev-vdW-DF2": -0.89, "r²SCAN+rVV10": -1.18, "optB88-vdW": -0.74, "RPBE": -0.63}, {"member": "θ-CuAl₂(001)", "note": "Cu* moves distant atoms of the slab by up to 0.63 Å, so its energy may include a change of the face itself.", "rev-vdW-DF2": -0.39, "r²SCAN+rVV10": -0.33, "optB88-vdW": -0.26, "RPBE": -0.49}, {"member": "θ-CuAl₂(101)", "rev-vdW-DF2": -0.31, "r²SCAN+rVV10": -0.55, "optB88-vdW": -0.2, "RPBE": -0.21}], "agreement": {"margin": 0.05, "all methods but RPBE": {"on_each_member's_sign": {"agree": 3, "disagree": 0}, "on_each_pair's_order": {"agree": 2, "disagree": 1}}, "all methods": {"on_each_member's_sign": {"agree": 3, "disagree": 0}, "on_each_pair's_order": {"agree": 2, "disagree": 1}}, "r²SCAN+rVV10 against rev-vdW-DF2": {"on_each_member's_sign": {"agree": 3, "disagree": 0}, "on_each_pair's_order": {"agree": 2, "disagree": 1}, "mean_difference": -0.157, "mean_absolute_difference_as_percent_of_the_mean_size": 37.1, "mean_absolute_difference_in_changes_between_members_as_percent_of_their_mean_size": 60.3}, "optB88-vdW against rev-vdW-DF2": {"on_each_member's_sign": {"agree": 3, "disagree": 0}, "on_each_pair's_order": {"agree": 3, "disagree": 0}, "mean_difference": 0.13, "mean_absolute_difference_as_percent_of_the_mean_size": 24.5, "mean_absolute_difference_in_changes_between_members_as_percent_of_their_mean_size": 6.9}, "RPBE against rev-vdW-DF2": {"on_each_member's_sign": {"agree": 3, "disagree": 0}, "on_each_pair's_order": {"agree": 3, "disagree": 0}, "mean_difference": 0.0867, "mean_absolute_difference_as_percent_of_the_mean_size": 28.9, "mean_absolute_difference_in_changes_between_members_as_percent_of_their_mean_size": 62.1}}}, {"quantity": "the barrier, as the rise from the reactants to the highest of them, the top and the products, in eV", "methods_and_checks": ["Plane-wave PAW DFT. rev-vdW-DF2 made the structures and vibrations, from starts that learned potentials proposed, and r²SCAN+rVV10, optB88-vdW and RPBE are single points on those structures. optB88-vdW is close kin to rev-vdW-DF2, so their agreement shows little, and RPBE has no dispersion, so it binds large fragments too weakly. A star marks what is adsorbed. Each fragment is alone in its cell on a clean face, where a film that grows is crowded and rough. Energies are electronic, with no zero-point energy unless they say so. Against 15 barriers of small molecules on Ru, Rh, Ir and NiAl, derived from measurements (three are those of functionals that match molecular beams, one of them RPBE), the mean absolute error was 0.41 eV (46% of the mean size) in rev-vdW-DF2, 0.50 (55%) in r²SCAN+rVV10, 0.35 (39%) in optB88-vdW and 0.16 (18%) in RPBE. On average rev-vdW-DF2 put the 7 from the gas 0.56 eV (77%) too low, the 5 splittings on the surface 0.29 eV (31%) too low and the 3 recombinations 0.28 eV (22%) too high. In rev-vdW-DF2, 29 differences between them of over 0.2 eV (0.87 on average) were 58% off, and 86% had the right sign. So rev-vdW-DF2 missed our pass mark (0.2 eV and 25%, with differences under 50% off and 85% right in sign). RPBE met it. Trends between faces are barely tested. No measured case had a halogen, a precursor or a large ligand, or was on Mo or a silicide. In all 26 whole reactions that were checked against tabulated enthalpies (of metal halides, carbonyls and RuO₄), all four methods put the way from the gaseous precursor to the film too far uphill, by a mean 1.6 to 1.9 eV a molecule (47% to 57% of the mean size). Their spread doesn't show this error, and how it's shared among the steps is unknown."], "members": [{"member": "η₂-CuAl(001)", "note": "The reactants are still whole on both sides of this saddle, so it only changes how they're bound.", "rev-vdW-DF2": 0.43, "r²SCAN+rVV10": 0.36, "optB88-vdW": 0.43, "RPBE": 0.73}, {"member": "θ-CuAl₂(001)", "note": "The saddle's mode hardly changes the reacting Al–C or C–Cu distance, so it's mainly another motion, such as a turn, a slide or an approach to the slab. Cu* moves distant atoms of the slab by up to 0.63 Å, so its energy may include a change of the face itself. ", "rev-vdW-DF2": 0.48, "r²SCAN+rVV10": 0.55, "optB88-vdW": 0.55, "RPBE": 0.36}, {"member": "θ-CuAl₂(101)", "rev-vdW-DF2": 0.72, "r²SCAN+rVV10": 0.81, "optB88-vdW": 0.78, "RPBE": 0.96}], "agreement": {"margin": 0.05, "all methods but RPBE": {"on_each_member's_sign": {"agree": 3, "disagree": 0}, "on_each_pair's_order": {"agree": 2, "disagree": 0, "too_close_to_tell": 1}}, "all methods": {"on_each_member's_sign": {"agree": 3, "disagree": 0}, "on_each_pair's_order": {"agree": 2, "disagree": 1}}, "r²SCAN+rVV10 against rev-vdW-DF2": {"on_each_member's_sign": {"agree": 3, "disagree": 0}, "on_each_pair's_order": {"agree": 2, "disagree": 0, "too_close_to_tell": 1}, "mean_difference": 0.03, "mean_absolute_difference_as_percent_of_the_mean_size": 14.1, "mean_absolute_difference_in_changes_between_members_as_percent_of_their_mean_size": 55.2}, "optB88-vdW against rev-vdW-DF2": {"on_each_member's_sign": {"agree": 3, "disagree": 0}, "on_each_pair's_order": {"agree": 2, "disagree": 0, "too_close_to_tell": 1}, "mean_difference": 0.0433, "mean_absolute_difference_as_percent_of_the_mean_size": 8.0, "mean_absolute_difference_in_changes_between_members_as_percent_of_their_mean_size": 24.1}, "RPBE against rev-vdW-DF2": {"on_each_member's_sign": {"agree": 3, "disagree": 0}, "on_each_pair's_order": {"agree": 2, "disagree": 0, "too_close_to_tell": 1}, "mean_difference": 0.14, "mean_absolute_difference_as_percent_of_the_mean_size": 40.5, "mean_absolute_difference_in_changes_between_members_as_percent_of_their_mean_size": 144.8}}}]}